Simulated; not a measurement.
{"formula": "RbY(TeO3)2", "space_group": "Pnma", "property": "infrared spectrum", "method": {"name": "r²SCAN, from the harmonic vibrations at Γ and the Born charges", "program": "dft", "known_error": "In our tests of r²SCAN on 200 measured infrared and Raman lines of 41 crystals, half of the frequencies were within 1.6% and nine in ten within 7%, soft ones worst, but no intensity was compared with a measurement."}, "notes": ["By symmetry, the optical modes are 18Ag + 12B1g + 18B2g + 12B3g, seen in Raman spectra alone; 17B1u + 11B2u + 17B3u, seen in infrared spectra alone; and 12Au, seen in neither.", "Only a few kinds of bond are examined in naming a mode's motion, so it may also stretch others.", "The lines are at their harmonic, transverse frequencies. Stability away from Γ wasn't calculated. Intensities are areas, averaged over directions and for a mole of the formula as it's written. A relative one has the largest as 100, and is null where symmetry forbids the line. Brackets give the direction of the field that is absorbed. Only the main shares of the kinetic energy are given.", "The values leave out spin–orbit coupling.", "The remaining notes are on the crystal's structure and ground state.", "The gap in r²SCAN is typically 20 to 30% too narrow, by our tests."], "structure": {"cell": {"a": 13.821, "b": 6.062, "c": 8.679}, "sites": [["Rb", "4c", 0.1338, 0.25, 0.0045], ["Y", "4c", 0.4073, 0.25, 0.7875], ["Te", "4c", 0.1954, 0.25, 0.506], ["Te", "4c", 0.4232, 0.25, 0.2165], ["O", "4c", 0.3273, 0.25, 0.5571], ["O", "4c", 0.4778, 0.25, 0.0203], ["O", "8d", 0.0081, 0.5143, 0.8003], ["O", "8d", 0.1985, 0.0131, 0.3691]], "relaxed_in": "r²SCAN", "starting_structure": "a measured one from the Crystallography Open Database"}, "values": {"infrared_active_lines": 45, "strongest_line_cm-1": 690, "its_intensity_km_per_mol": 1832, "total_intensity_km_per_mol": 5853, "highest_polar_longitudinal_frequency_cm-1": 822, "lines": [{"frequency_cm-1": 33, "symmetry": "B2g", "relative_intensity": null, "raman_active": true, "kinetic_energy": "Te 62%, O 18%", "motion": "shifts TeO₃ groups"}, {"frequency_cm-1": 45, "symmetry": "B3u (∥ a)", "relative_intensity": 0, "raman_active": false, "kinetic_energy": "Te 44%, Rb 34%"}, {"frequency_cm-1": 46, "symmetry": "Ag", "relative_intensity": null, "raman_active": true, "kinetic_energy": "Te 67%, O 27%", "motion": "shifts TeO₃ groups"}, {"frequency_cm-1": 49, "symmetry": "B3g", "relative_intensity": null, "raman_active": true, "kinetic_energy": "Te 55%, Y 16%", "motion": "shifts TeO₃ groups"}, {"frequency_cm-1": 51, "symmetry": "Au", "relative_intensity": null, "raman_active": false, "kinetic_energy": "Te 46%, O 29%, Y 18%", "motion": "shifts TeO₃ groups"}, {"frequency_cm-1": 56, "symmetry": "B1u (∥ c)", "relative_intensity": 1, "raman_active": false, "kinetic_energy": "Te 68%, O 25%", "motion": "shifts TeO₃ groups"}, {"frequency_cm-1": 56, "symmetry": "B2g", "relative_intensity": null, "raman_active": true, "kinetic_energy": "Te 45%, O 24%, Rb 19%"}, {"frequency_cm-1": 57, "symmetry": "B1g", "relative_intensity": null, "raman_active": true, "kinetic_energy": "Te 51%, O 26%, Y 16%", "motion": "shifts TeO₃ groups"}, {"frequency_cm-1": 59, "symmetry": "Ag", "relative_intensity": null, "raman_active": true, "kinetic_energy": "Rb 55%, Te 33%"}, {"frequency_cm-1": 63, "symmetry": "Au", "relative_intensity": null, "raman_active": false, "kinetic_energy": "Te 43%, Rb 31%, O 25%"}, {"frequency_cm-1": 68, "symmetry": "B3u (∥ a)", "relative_intensity": 0, "raman_active": false, "kinetic_energy": "Te 70%, O 26%", "motion": "shifts TeO₃ groups"}, {"frequency_cm-1": 69, "symmetry": "B2u (∥ b)", "relative_intensity": 1, "raman_active": false, "kinetic_energy": "O 53%, Te 43%"}, {"frequency_cm-1": 73, "symmetry": "B1u (∥ c)", "relative_intensity": 0, "raman_active": false, "kinetic_energy": "Rb 68%, Te 21%"}, {"frequency_cm-1": 74, "symmetry": "B2g", "relative_intensity": null, "raman_active": true, "kinetic_energy": "Rb 74%, Te 19%"}, {"frequency_cm-1": 75, "symmetry": "Ag", "relative_intensity": null, "raman_active": true, "kinetic_energy": "Te 65%, O 15%", "motion": "shifts TeO₃ groups"}, {"frequency_cm-1": 79, "symmetry": "Ag", "relative_intensity": null, "raman_active": true, "kinetic_energy": "Rb 63%, Te 25%"}, {"frequency_cm-1": 83, "symmetry": "B3u (∥ a)", "relative_intensity": 0, "raman_active": false, "kinetic_energy": "Rb 69%, Te 23%"}, {"frequency_cm-1": 84, "symmetry": "B1u (∥ c)", "relative_intensity": 0, "raman_active": false, "kinetic_energy": "Rb 51%, Te 35%"}, {"frequency_cm-1": 86, "symmetry": "Au", "relative_intensity": null, "raman_active": false, "kinetic_energy": "O 42%, Rb 34%, Te 23%"}, {"frequency_cm-1": 87, "symmetry": "B3g", "relative_intensity": null, "raman_active": true, "kinetic_energy": "O 40%, Rb 35%, Te 25%"}, {"frequency_cm-1": 88, "symmetry": "B2g", "relative_intensity": null, "raman_active": true, "kinetic_energy": "Te 75%", "motion": "shifts TeO₃ groups"}, {"frequency_cm-1": 88, "symmetry": "B1g", "relative_intensity": null, "raman_active": true, "kinetic_energy": "Rb 77%"}, {"frequency_cm-1": 90, "symmetry": "B3g", "relative_intensity": null, "raman_active": true, "kinetic_energy": "O 60%, Rb 21%", "motion": "turns TeO₃ groups"}, {"frequency_cm-1": 90, "symmetry": "B2u (∥ b)", "relative_intensity": 0, "raman_active": false, "kinetic_energy": "O 43%, Rb 36%, Te 20%"}, {"frequency_cm-1": 94, "symmetry": "Ag", "relative_intensity": null, "raman_active": true, "kinetic_energy": "Te 47%, Rb 41%", "motion": "shifts TeO₃ groups"}, {"frequency_cm-1": 99, "symmetry": "B1g", "relative_intensity": null, "raman_active": true, "kinetic_energy": "Te 54%, O 34%"}, {"frequency_cm-1": 100, "symmetry": "B2g", "relative_intensity": null, "raman_active": true, "kinetic_energy": "Rb 68%, Te 20%"}, {"frequency_cm-1": 100, "symmetry": "B3u (∥ a)", "relative_intensity": 0, "raman_active": false, "kinetic_energy": "Rb 61%, Te 28%"}, {"frequency_cm-1": 103, "symmetry": "B2u (∥ b)", "relative_intensity": 0, "raman_active": false, "kinetic_energy": "O 49%, Rb 40%"}, {"frequency_cm-1": 103, "symmetry": "B1u (∥ c)", "relative_intensity": 0, "raman_active": false, "kinetic_energy": "Te 50%, Rb 31%"}, {"frequency_cm-1": 104, "symmetry": "B1g", "relative_intensity": null, "raman_active": true, "kinetic_energy": "O 65%, Te 35%", "motion": "shifts TeO₃ groups"}, {"frequency_cm-1": 106, "symmetry": "B1u (∥ c)", "relative_intensity": 0, "raman_active": false, "kinetic_energy": "Te 53%, Rb 25%", "motion": "shifts TeO₃ groups"}, {"frequency_cm-1": 108, "symmetry": "Ag", "relative_intensity": null, "raman_active": true, "kinetic_energy": "Te 41%, Rb 25%, Y 23%"}, {"frequency_cm-1": 108, "symmetry": "B3g", "relative_intensity": null, "raman_active": true, "kinetic_energy": "Te 47%, Rb 26%, O 22%", "motion": "shifts TeO₃ groups"}, {"frequency_cm-1": 115, "symmetry": "B3u (∥ a)", "relative_intensity": 0, "raman_active": false, "kinetic_energy": "Te 61%, O 19%", "motion": "shifts TeO₃ groups"}, {"frequency_cm-1": 118, "symmetry": "Au", "relative_intensity": null, "raman_active": false, "kinetic_energy": "O 67%, Rb 25%", "motion": "turns TeO₃ groups"}, {"frequency_cm-1": 120, "symmetry": "B2g", "relative_intensity": null, "raman_active": true, "kinetic_energy": "Te 55%, O 20%, Rb 16%", "motion": "shifts TeO₃ groups"}, {"frequency_cm-1": 134, "symmetry": "B2g", "relative_intensity": null, "raman_active": true, "kinetic_energy": "O 33%, Te 32%, Y 28%"}, {"frequency_cm-1": 136, "symmetry": "B1g", "relative_intensity": null, "raman_active": true, "kinetic_energy": "O 75%", "motion": "turns TeO₃ groups"}, {"frequency_cm-1": 137, "symmetry": "B3g", "relative_intensity": null, "raman_active": true, "kinetic_energy": "O 67%, Te 16%", "motion": "turns TeO₃ groups"}, {"frequency_cm-1": 149, "symmetry": "Au", "relative_intensity": null, "raman_active": false, "kinetic_energy": "O 82%, Te 15%", "motion": "turns TeO₃ groups"}, {"frequency_cm-1": 152, "symmetry": "B2u (∥ b)", "relative_intensity": 0, "raman_active": false, "kinetic_energy": "O 85%", "motion": "turns TeO₃ groups"}, {"frequency_cm-1": 160, "symmetry": "Ag", "relative_intensity": null, "raman_active": true, "kinetic_energy": "Y 38%, O 34%, Te 20%"}, {"frequency_cm-1": 163, "symmetry": "Au", "relative_intensity": null, "raman_active": false, "kinetic_energy": "O 56%, Y 27%, Te 15%"}, {"frequency_cm-1": 164, "symmetry": "B2u (∥ b)", "relative_intensity": 9, "raman_active": false, "kinetic_energy": "O 63%, Y 24%", "motion": "turns TeO₃ groups"}, {"frequency_cm-1": 165, "symmetry": "B1u (∥ c)", "relative_intensity": 0, "raman_active": false, "kinetic_energy": "O 39%, Y 39%, Te 20%"}, {"frequency_cm-1": 167, "symmetry": "B3u (∥ a)", "relative_intensity": 2, "raman_active": false, "kinetic_energy": "Y 56%, Te 24%, O 19%"}, {"frequency_cm-1": 168, "symmetry": "B3g", "relative_intensity": null, "raman_active": true, "kinetic_energy": "O 84%", "motion": "turns TeO₃ groups"}, {"frequency_cm-1": 182, "symmetry": "Ag", "relative_intensity": null, "raman_active": true, "kinetic_energy": "Y 57%, O 23%, Te 19%"}, {"frequency_cm-1": 184, "symmetry": "B3u (∥ a)", "relative_intensity": 0, "raman_active": false, "kinetic_energy": "Y 50%, O 32%, Te 16%"}, {"frequency_cm-1": 184, "symmetry": "B2g", "relative_intensity": null, "raman_active": true, "kinetic_energy": "Y 74%, O 15%"}, {"frequency_cm-1": 185, "symmetry": "B1g", "relative_intensity": null, "raman_active": true, "kinetic_energy": "O 73%, Y 24%", "motion": "turns TeO₃ groups"}, {"frequency_cm-1": 193, "symmetry": "B1u (∥ c)", "relative_intensity": 5, "raman_active": false, "kinetic_energy": "Y 63%, Te 24%"}, {"frequency_cm-1": 195, "symmetry": "B2u (∥ b)", "relative_intensity": 1, "raman_active": false, "kinetic_energy": "O 72%, Te 22%", "motion": "turns TeO₃ groups"}, {"frequency_cm-1": 200, "symmetry": "Au", "relative_intensity": null, "raman_active": false, "kinetic_energy": "O 93%", "motion": "turns TeO₃ groups"}, {"frequency_cm-1": 201, "symmetry": "B1g", "relative_intensity": null, "raman_active": true, "kinetic_energy": "O 89%", "motion": "turns TeO₃ groups"}, {"frequency_cm-1": 216, "symmetry": "B3g", "relative_intensity": null, "raman_active": true, "kinetic_energy": "O 87%", "motion": "turns TeO₃ groups"}, {"frequency_cm-1": 223, "symmetry": "Au", "relative_intensity": null, "raman_active": false, "kinetic_energy": "O 45%, Y 37%, Te 18%"}, {"frequency_cm-1": 232, "symmetry": "B2u (∥ b)", "relative_intensity": 18, "raman_active": false, "kinetic_energy": "O 55%, Y 38%"}, {"frequency_cm-1": 246, "symmetry": "Ag", "relative_intensity": null, "raman_active": true, "kinetic_energy": "O 77%, Y 22%"}, {"frequency_cm-1": 251, "symmetry": "B1u (∥ c)", "relative_intensity": 0, "raman_active": false, "kinetic_energy": "O 96%", "motion": "turns TeO₃ groups"}, {"frequency_cm-1": 253, "symmetry": "B3u (∥ a)", "relative_intensity": 6, "raman_active": false, "kinetic_energy": "O 73%, Y 24%"}, {"frequency_cm-1": 261, "symmetry": "B2g", "relative_intensity": null, "raman_active": true, "kinetic_energy": "O 75%, Y 23%"}, {"frequency_cm-1": 265, "symmetry": "B1u (∥ c)", "relative_intensity": 16, "raman_active": false, "kinetic_energy": "O 61%, Y 33%"}, {"frequency_cm-1": 265, "symmetry": "B3g", "relative_intensity": null, "raman_active": true, "kinetic_energy": "O 62%, Y 29%", "motion": "turns TeO₃ groups"}, {"frequency_cm-1": 265, "symmetry": "B1g", "relative_intensity": null, "raman_active": true, "kinetic_energy": "O 67%, Y 24%", "motion": "turns TeO₃ groups"}, {"frequency_cm-1": 268, "symmetry": "B3u (∥ a)", "relative_intensity": 6, "raman_active": false, "kinetic_energy": "O 79%, Y 17%", "motion": "turns TeO₃ groups"}, {"frequency_cm-1": 280, "symmetry": "Ag", "relative_intensity": null, "raman_active": true, "kinetic_energy": "O 83%, Y 15%"}, {"frequency_cm-1": 287, "symmetry": "B2g", "relative_intensity": null, "raman_active": true, "kinetic_energy": "O 95%", "motion": "turns TeO₃ groups"}, {"frequency_cm-1": 300, "symmetry": "Ag", "relative_intensity": null, "raman_active": true, "kinetic_energy": "O 87%", "motion": "bends TeO₃ groups"}, {"frequency_cm-1": 309, "symmetry": "B1u (∥ c)", "relative_intensity": 1, "raman_active": false, "kinetic_energy": "O 87%", "motion": "bends TeO₃ groups"}, {"frequency_cm-1": 310, "symmetry": "B2g", "relative_intensity": null, "raman_active": true, "kinetic_energy": "O 74%", "motion": "bends TeO₃ groups"}, {"frequency_cm-1": 314, "symmetry": "B2u (∥ b)", "relative_intensity": 6, "raman_active": false, "kinetic_energy": "O 98%", "motion": "bends TeO₃ groups"}, {"frequency_cm-1": 315, "symmetry": "Au", "relative_intensity": null, "raman_active": false, "kinetic_energy": "O 97%", "motion": "bends TeO₃ groups"}, {"frequency_cm-1": 318, "symmetry": "B3u (∥ a)", "relative_intensity": 0, "raman_active": false, "kinetic_energy": "O 84%", "motion": "bends TeO₃ groups"}, {"frequency_cm-1": 332, "symmetry": "B1g", "relative_intensity": null, "raman_active": true, "kinetic_energy": "O 93%", "motion": "bends TeO₃ groups"}, {"frequency_cm-1": 336, "symmetry": "B3g", "relative_intensity": null, "raman_active": true, "kinetic_energy": "O 93%", "motion": "bends TeO₃ groups"}, {"frequency_cm-1": 339, "symmetry": "B3u (∥ a)", "relative_intensity": 4, "raman_active": false, "kinetic_energy": "O 86%", "motion": "bends TeO₃ groups"}, {"frequency_cm-1": 340, "symmetry": "B1u (∥ c)", "relative_intensity": 5, "raman_active": false, "kinetic_energy": "O 86%", "motion": "bends TeO₃ groups"}, {"frequency_cm-1": 345, "symmetry": "B2u (∥ b)", "relative_intensity": 0, "raman_active": false, "kinetic_energy": "O 88%", "motion": "bends TeO₃ groups"}, {"frequency_cm-1": 346, "symmetry": "Au", "relative_intensity": null, "raman_active": false, "kinetic_energy": "O 88%", "motion": "bends TeO₃ groups"}, {"frequency_cm-1": 349, "symmetry": "Ag", "relative_intensity": null, "raman_active": true, "kinetic_energy": "O 81%", "motion": "bends TeO₃ groups"}, {"frequency_cm-1": 353, "symmetry": "B3g", "relative_intensity": null, "raman_active": true, "kinetic_energy": "O 95%", "motion": "bends TeO₃ groups"}, {"frequency_cm-1": 356, "symmetry": "B1g", "relative_intensity": null, "raman_active": true, "kinetic_energy": "O 94%", "motion": "bends TeO₃ groups"}, {"frequency_cm-1": 357, "symmetry": "B2g", "relative_intensity": null, "raman_active": true, "kinetic_energy": "O 85%", "motion": "bends TeO₃ groups"}, {"frequency_cm-1": 374, "symmetry": "B3u (∥ a)", "relative_intensity": 27, "raman_active": false, "kinetic_energy": "O 83%", "motion": "bends TeO₃ groups"}, {"frequency_cm-1": 380, "symmetry": "Ag", "relative_intensity": null, "raman_active": true, "kinetic_energy": "O 85%", "motion": "bends TeO₃ groups"}, {"frequency_cm-1": 400, "symmetry": "B2g", "relative_intensity": null, "raman_active": true, "kinetic_energy": "O 86%", "motion": "bends TeO₃ groups"}, {"frequency_cm-1": 405, "symmetry": "B1u (∥ c)", "relative_intensity": 9, "raman_active": false, "kinetic_energy": "O 81%", "motion": "bends TeO₃ groups"}, {"frequency_cm-1": 416, "symmetry": "Ag", "relative_intensity": null, "raman_active": true, "kinetic_energy": "O 84%", "motion": "bends TeO₃ groups"}, {"frequency_cm-1": 423, "symmetry": "B3u (∥ a)", "relative_intensity": 0, "raman_active": false, "kinetic_energy": "O 88%", "motion": "bends TeO₃ groups"}, {"frequency_cm-1": 424, "symmetry": "B2g", "relative_intensity": null, "raman_active": true, "kinetic_energy": "O 83%", "motion": "bends TeO₃ groups"}, {"frequency_cm-1": 431, "symmetry": "B1u (∥ c)", "relative_intensity": 0, "raman_active": false, "kinetic_energy": "O 86%", "motion": "bends TeO₃ groups"}, {"frequency_cm-1": 682, "symmetry": "B1u (∥ c)", "relative_intensity": 31, "raman_active": false, "kinetic_energy": "O 89%", "motion": "stretches Te–O antisymmetrically"}, {"frequency_cm-1": 684, "symmetry": "Ag", "relative_intensity": null, "raman_active": true, "kinetic_energy": "O 90%", "motion": "stretches Te–O antisymmetrically"}, {"frequency_cm-1": 689, "symmetry": "Au", "relative_intensity": null, "raman_active": false, "kinetic_energy": "O 88%", "motion": "stretches Te–O antisymmetrically"}, {"frequency_cm-1": 689, "symmetry": "B3u (∥ a)", "relative_intensity": 28, "raman_active": false, "kinetic_energy": "O 89%", "motion": "stretches Te–O antisymmetrically"}, {"frequency_cm-1": 690, "symmetry": "B2u (∥ b)", "relative_intensity": 100, "raman_active": false, "kinetic_energy": "O 88%", "motion": "stretches Te–O antisymmetrically"}, {"frequency_cm-1": 692, "symmetry": "B3g", "relative_intensity": null, "raman_active": true, "kinetic_energy": "O 88%", "motion": "stretches Te–O antisymmetrically"}, {"frequency_cm-1": 696, "symmetry": "B1g", "relative_intensity": null, "raman_active": true, "kinetic_energy": "O 88%", "motion": "stretches Te–O antisymmetrically"}, {"frequency_cm-1": 700, "symmetry": "B2u (∥ b)", "relative_intensity": 0, "raman_active": false, "kinetic_energy": "O 89%", "motion": "stretches Te–O antisymmetrically"}, {"frequency_cm-1": 702, "symmetry": "B1g", "relative_intensity": null, "raman_active": true, "kinetic_energy": "O 89%", "motion": "stretches Te–O antisymmetrically"}, {"frequency_cm-1": 703, "symmetry": "B3g", "relative_intensity": null, "raman_active": true, "kinetic_energy": "O 89%", "motion": "stretches Te–O antisymmetrically"}, {"frequency_cm-1": 703, "symmetry": "Au", "relative_intensity": null, "raman_active": false, "kinetic_energy": "O 89%", "motion": "stretches Te–O antisymmetrically"}, {"frequency_cm-1": 714, "symmetry": "B2g", "relative_intensity": null, "raman_active": true, "kinetic_energy": "O 89%", "motion": "stretches Te–O antisymmetrically"}, {"frequency_cm-1": 714, "symmetry": "Ag", "relative_intensity": null, "raman_active": true, "kinetic_energy": "O 89%", "motion": "stretches Te–O antisymmetrically"}, {"frequency_cm-1": 724, "symmetry": "B1u (∥ c)", "relative_intensity": 10, "raman_active": false, "kinetic_energy": "O 91%", "motion": "stretches Te–O"}, {"frequency_cm-1": 741, "symmetry": "B2g", "relative_intensity": null, "raman_active": true, "kinetic_energy": "O 90%", "motion": "stretches Te–O"}, {"frequency_cm-1": 752, "symmetry": "B3u (∥ a)", "relative_intensity": 7, "raman_active": false, "kinetic_energy": "O 93%", "motion": "stretches Te–O"}, {"frequency_cm-1": 769, "symmetry": "Ag", "relative_intensity": null, "raman_active": true, "kinetic_energy": "O 93%", "motion": "stretches Te–O symmetrically"}, {"frequency_cm-1": 781, "symmetry": "B2g", "relative_intensity": null, "raman_active": true, "kinetic_energy": "O 94%", "motion": "stretches Te–O symmetrically"}, {"frequency_cm-1": 789, "symmetry": "B3u (∥ a)", "relative_intensity": 6, "raman_active": false, "kinetic_energy": "O 93%", "motion": "stretches Te–O symmetrically"}, {"frequency_cm-1": 798, "symmetry": "B1u (∥ c)", "relative_intensity": 12, "raman_active": false, "kinetic_energy": "O 94%", "motion": "stretches Te–O symmetrically"}, {"frequency_cm-1": 804, "symmetry": "B3u (∥ a)", "relative_intensity": 0, "raman_active": false, "kinetic_energy": "O 93%", "motion": "stretches Te–O"}, {"frequency_cm-1": 804, "symmetry": "B1u (∥ c)", "relative_intensity": 1, "raman_active": false, "kinetic_energy": "O 93%", "motion": "stretches Te–O symmetrically"}, {"frequency_cm-1": 806, "symmetry": "Ag", "relative_intensity": null, "raman_active": true, "kinetic_energy": "O 94%", "motion": "stretches Te–O symmetrically"}, {"frequency_cm-1": 810, "symmetry": "B2g", "relative_intensity": null, "raman_active": true, "kinetic_energy": "O 93%", "motion": "stretches Te–O"}]}, "ground_state": {"method": "r²SCAN", "program": "dft", "energy_above_hull_meV_per_atom": 0, "magnetic_order": "none"}, "notes_on_the_results": {"notes": ["The Born charges, as means over directions and each element's atoms, are 1.28 for Rb, 4.28 for Y, 2.81 for Te and −1.86 for O. A line's dipole needn't follow from the mean Born charges, since their principal values run from 1.78 to 3.68 for Te and from −3.41 to −0.99 for O."]}, "run_times": {"this_property": ["r²SCAN DFPT Γ-point phonons, permittivity and Born charges with their ground state (40 atoms, 12 k-points, further k-points of its own for the field's response): 3.4 min on 16 vCPUs (Intel Xeon)."]}}